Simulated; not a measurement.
{"formula": "Ca2Ru5Ga9", "space_group": "I4/mmm", "property": "electric field gradients and quadrupole couplings", "method": {"name": "r²SCAN", "program": "dft", "known_error": "In our tests on 74 crystals, 83 quadrupole couplings of various elements lay typically 10% from the measured ones, and within 25% four times in five, though small ones can be far off."}, "notes": ["The gradients are for atoms at rest. Vzz is the tensor's principal value of largest size. A coupling is the size of eQVzz/h, for the isotope's tabulated quadrupole moment Q (Stone, IAEA, INDC(NDS)-0833, 2021). A site's number counts its element's sites in the structure's order."], "caution": "Some of these results are doubtful; see the notes after them.", "structure": {"cell": {"a": 6.164, "c": 13.273}, "sites": [["Ca", "4c", 0, 0.5, 0], ["Ru", "2a", 0, 0, 0], ["Ru", "4d", 0, 0.5, 0.25], ["Ru", "4e", 0, 0, 0.3185], ["Ga", "2b", 0, 0, 0.5], ["Ga", "16m", 0.2093, 0.2093, 0.1488]], "relaxed_in": "r²SCAN", "starting_structure": "a calculated one, made by putting other elements into a structure from the Materials Project or the Crystallography Open Database and relaxing it with the learned potential PET-OMat"}, "values": {"sites": {"Ca": {"Vzz_1e21_V_per_m2": -4.55, "asymmetry": 0.95, "isotope": "43Ca", "quadrupole_coupling_size_MHz": 4.49, "highest_NQR_line_MHz": 0.869}, "Ru1": {"Vzz_1e21_V_per_m2": -1.1, "asymmetry": 0.0, "isotope": "101Ru", "quadrupole_coupling_size_MHz": 12.3, "highest_NQR_line_MHz": 3.69}, "Ru2": {"Vzz_1e21_V_per_m2": -1.25, "asymmetry": 0.0, "isotope": "101Ru", "quadrupole_coupling_size_MHz": 14.0, "highest_NQR_line_MHz": 4.19}, "Ru3": {"Vzz_1e21_V_per_m2": -3.17, "asymmetry": 0.0, "isotope": "101Ru", "quadrupole_coupling_size_MHz": 35.3, "highest_NQR_line_MHz": 10.6}, "Ga1": {"Vzz_1e21_V_per_m2": -18.9, "asymmetry": 0.0, "Vzz_axis": "along c (towards a neighbouring Ru)", "isotope": "69Ga", "quadrupole_coupling_size_MHz": 78.1, "highest_NQR_line_MHz": 39.0}, "Ga2": {"Vzz_1e21_V_per_m2": 6.26, "asymmetry": 0.73, "Vzz_axis": "at 55° to its shortest bond (to Ru)", "isotope": "69Ga", "quadrupole_coupling_size_MHz": 25.9, "highest_NQR_line_MHz": 14.0}}}, "ground_state": {"method": "r²SCAN", "program": "dft", "energy_above_hull_meV_per_atom": 0, "magnetic_order": "none"}, "notes_on_the_results": {"notes": ["By Löwdin's projections, Ga1's p orbital along the axis of Vzz holds 0.76 electrons, and the two across it 0.54 each on average; Ga2's p orbital along the axis of Vzz holds 0.69 electrons, and the two across it 0.76 each on average. These counts move charge from anions to cations, so they compare only between sites with like neighbours, and to about 0.03 electron. In our tests such counts followed large changes of a gradient, but not always those of about 10%.", "At Ca, Ru1, Ru2 and Ru3, a coarser mesh of k-points may change the gradient by up to a quarter, or by 0.04 × 10²¹ V/m² where it is small.", "Where the asymmetry is near 1, Vzz's sign and axis say little."]}, "run_times": {"this_property": ["r²SCAN single point with electric field gradients (16 atoms, 864 k-points): 21 s on 16 vCPUs (Intel Xeon).", "r²SCAN single point with electric field gradients (16 atoms, 392 k-points): 42 s on 4 vCPUs (Intel Xeon).", "r²SCAN single point (16 atoms, 392 k-points): 59 s on 4 vCPUs (Intel Xeon).", "Together these used 12 vCPU-minutes."]}}